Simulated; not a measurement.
{"formula": "CaAg2In", "space_group": "Fm-3m", "property": "optical response and colour of a metal", "method": {"name": "r²SCAN", "program": "dft", "known_error": "In our tests on 21 metals, its reflectance near 633 nm missed the measured one by 4 percentage points in the median, but by 19 to 28 in copper, TiN and AuAl₂, and in an earlier test by 38 in VN."}, "notes": ["The spectrum is that of independent particles, without local fields or spin–orbit coupling. The free electrons' damping isn't calculated, but taken as 0.1 eV. The transitions between bands are smeared by 0.1 eV, and their lifetimes, which would smooth peaks and dips, are left out.", "A reflectance is a flat surface's at normal incidence, and the colour is that of its mirror reflection in daylight. They and ε are means over polarisations. The film is free-standing and has that mean ε, and the sunlight is AM1.5G. The sphere is far smaller than the wavelength, and a value for a range is a mean over photon energy.", "r²SCAN puts the filled d bands of Ag too high, so any transitions from them begin too low, in a true metal by some tenths of an eV.", "The lowest plasmon is taken as the first energy at which ε₁ rises through zero with an ε₂ under 2, or under 5 if that zero is sharp. The strongest peak of energy loss can lie far higher."], "structure": {"cell": {"a": 7.003}, "sites": [["Ca", "4a", 0, 0, 0], ["Ag", "8c", 0.25, 0.25, 0.25], ["In", "4b", 0.5, 0.5, 0.5]], "relaxed_in": "r²SCAN", "starting_structure": "a calculated one from the Alexandria database"}, "values": {"unscreened_plasma_energy_of_free_electrons_eV": 6.35, "lowest_plasmon_eV": 3.56, "interband_onset_eV": null, "width_of_clear_window_above_plasmon_eV": 0.0, "reflectance_percent": {"450 nm": 69, "550 nm": 78, "633 nm": 78, "650 nm": 78}, "permittivity_at_633_nm": {"ε1": -18, "ε2": 13}, "interband_ε2": {"0.5 eV": 37, "0.75 eV": 25, "1 eV": 22, "1.25 eV": 22, "1.5 eV": 24, "2 eV": 11, "3 eV": 3.8, "5 eV": 6.2}, "plasmonic_quality_−ε1/ε2_at_633_nm": 1.4, "colour_CIELAB": {"L*": 91, "a*": -3, "b*": 7, "C*": 7}, "sunlight_absorbed_by_an_opaque_piece_percent": 26, "daylight_through_a_10_nm_film_percent": 36, "absorption_of_a_small_sphere_in_water_um2_per_um3": {"400 to 700 nm": 33, "700 to 1350 nm": 4.2}, "mean_interband_ε2_from_800_to_2500_nm": 24}, "ground_state": {"method": "r²SCAN", "program": "dft", "energy_above_hull_meV_per_atom": 31, "magnetic_order": "none"}, "notes_on_the_results": {"notes": ["With the transitions between bands, the lowest plasmon lies at 3.56 eV, where the mean ε₁ rises through zero and ε₂, with the free electrons' part, is 3.2. With such a loss a zero counts only if its width is under a fifth of its energy, and this one's width is 0.64 eV.", "Up to 8 eV, the mean ε₂ of the transitions between bands has a local peak of 7.0 at 4.0 eV. It is already over 1 at 0.3 eV, the lowest energy that is looked at, so no onset is given. It is over 1 at the plasmon, so no clear window, in which it would stay under 1, opens there.", "Between 0.5 and 5 eV, a small sphere of it in water absorbs with its most prominent peak at 3.24 eV, where its cross-section for each volume is 97 μm² per μm³ and ε is −2.7 + 3.4i. The sphere's plasmon needs ε₁ near −3.5 and a small ε₂."]}, "run_times": {"this_property": ["r²SCAN single point with independent-particle optics (4 atoms, 9×9×9 k-mesh, 63 bands, k·p interpolation between the k-points): 22 s on 4 vCPUs (AMD EPYC)."]}}